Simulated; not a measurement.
{"formula": "Ge7Si9", "space_group": "Pm", "property": "phonon spectrum", "method": {"name": "harmonic phonons by finite displacements in r²SCAN", "program": "The DFT code for the forces and phonopy 4.13 for the interpolation, with our own scripts for the force constants and sums", "known_error": "In our tests of r²SCAN on insulators without moments, the highest optical frequency at Γ, without any longitudinal shift, was typically 1.3% from the measured one (91 crystals) and the entropy at 298 K 1.2% (62), with nine in ten within about 6 and 4%, but one soft polar mode was 30% too low."}, "notes": ["The force constants are from frozen waves at 8 distinct wavevectors, on a superlattice that is at least 7 Å across.", "The LO–TO splitting is from Born charges and ε∞ found by perturbation theory with r²SCAN.", "On a superlattice under 10 Å across the displacements may be off by 5% or more, since it has few of the long waves on which they rest.", "The sums over the modes are given whether or not the crystal survives to each temperature, and leave out anharmonicity and thermal expansion.", "An instability between the calculated wavevectors could be missed, as could a weak one to a uniform strain.", "The Debye temperature is that of a Debye spectrum with the same mean frequency, and can lie far from the usual one, which rests on the sound waves.", "The dispersion's lines are in the reciprocal axes of the conventional cell, and run from Γ up to the wave that doubles the primitive cell. A point with * is interpolated, which is least sure for the lowest branches, and can make a real mode imaginary. At ζ = 0 the longitudinal modes have their shift for that direction. On a superlattice under 10 Å across, a low mode with * can be off by half or more, as one was in our test of HfVGe. Only the lowest and the highest modes are listed, and … stands for the rest.", "Wavevectors q are in the reciprocal axes of the conventional cell."], "caution": "Some of these results are doubtful; see the notes after them.", "structure": {"cell": {"a": 11.069, "b": 3.915, "c": 15.656, "beta": 90}, "sites": [["Ge", "1a", 0, 0, 0], ["Ge", "1a", 0.0033, 0, 0.4967], ["Ge", "1a", 0.0076, 0, 0.2487], ["Ge", "1a", 0.1261, 0, 0.6267], ["Ge", "1a", 0.1308, 0, 0.8733], ["Ge", "1a", 0.4998, 0, 0.4986], ["Ge", "1a", 0.6266, 0, 0.6267], ["Ge", "1a", 0.6306, 0, 0.3724], ["Ge", "1b", 0.253, 0.5, 0.1226], ["Ge", "1b", 0.2568, 0.5, 0.6262], ["Ge", "1b", 0.3813, 0.5, 0.2502], ["Ge", "1b", 0.3837, 0.5, 0.9964], ["Ge", "1b", 0.7574, 0.5, 0.625], ["Ge", "1b", 0.8768, 0.5, 0.2483], ["Si", "1a", 0.1286, 0, 0.1228], ["Si", "1a", 0.1329, 0, 0.3737], ["Si", "1a", 0.5038, 0, 0.7532], ["Si", "1a", 0.5066, 0, 0.2467], ["Si", "1a", 0.5094, 0, 0.9981], ["Si", "1a", 0.6292, 0, 0.123], ["Si", "1a", 0.6314, 0, 0.8745], ["Si", "1a", 1.0005, 0, 0.7511], ["Si", "1b", 0.2536, 0.5, 0.3751], ["Si", "1b", 0.2565, 0.5, 0.8725], ["Si", "1b", 0.3753, 0.5, 0.4983], ["Si", "1b", 0.3824, 0.5, 0.7516], ["Si", "1b", 0.751, 0.5, 0.1225], ["Si", "1b", 0.7534, 0.5, 0.874], ["Si", "1b", 0.7551, 0.5, 0.3749], ["Si", "1b", 0.8739, 0.5, 0.9989], ["Si", "1b", 0.8781, 0.5, 0.4972], ["Si", "1b", 0.8799, 0.5, 0.7521]], "relaxed_in": "r²SCAN", "starting_structure": "a calculated one from the Open Quantum Materials Database"}, "values": {"has_imaginary_modes": false, "highest_frequency_cm-1": 491, "optical_frequencies_at_gamma_cm-1": [63, 69, 72, 79, 80, 83, 83, 89, 90, 91, 92, 95, 96, 97, 100, 102, 104, 107, 115, 117, 118, 120, 124, 129, 131, 135, 140, 146, 146, 150, 166, 176, 179, 189, 198, 208, 217, 221, 230, 233, 250, 257, 265, 267, 272, 282, 282, 282, 285, 286, 287, 298, 311, 328, 328, 338, 356, 376, 383, 384, 384, 386, 388, 390, 391, 393, 395, 397, 398, 399, 399, 403, 406, 407, 409, 411, 426, 437, 439, 449, 457, 462, 466, 470, 470, 476, 477, 479, 480, 481, 486, 487, 491], "frequencies_at_zone_boundary_cm-1": {"q = (0, 0, 1/2)": [36, 38, 45, 48, 68, 71, 72, 76, 84, 87, 88, 89, 90, 91, 95, 95, 96, 100, 102, 105, 109, 115, 119, 120, 120, 124, 126, 129, 135, 135, 143, 146, 162, 168, 174, 181, 186, 192, 197, 201, 233, 239, 244, 252, 260, 265, 266, 270, 277, 282, 282, 285, 285, 289, 297, 310, 325, 333, 335, 356, 376, 383, 384, 385, 386, 388, 391, 391, 394, 395, 397, 398, 399, 400, 402, 405, 407, 409, 410, 426, 436, 439, 448, 457, 462, 468, 469, 470, 476, 476, 478, 481, 481, 486, 486, 491], "q = (1/2, 0, 0)": [58, 59, 60, 62, 65, 69, 71, 72, 72, 75, 76, 78, 89, 89, 90, 95, 96, 103, 105, 107, 109, 113, 114, 116, 120, 124, 129, 131, 134, 142, 145, 151, 155, 166, 176, 179, 181, 189, 220, 225, 237, 238, 243, 246, 253, 260, 262, 273, 275, 278, 282, 284, 284, 288, 300, 304, 325, 330, 339, 358, 376, 383, 383, 386, 386, 386, 387, 390, 394, 396, 397, 397, 400, 402, 406, 407, 407, 408, 411, 428, 437, 440, 450, 461, 462, 468, 471, 472, 476, 476, 479, 479, 482, 485, 487, 491], "q = (1/2, 0, 1/2)": [59, 60, 62, 62, 64, 67, 67, 68, 77, 81, 84, 87, 87, 88, 92, 94, 96, 103, 104, 113, 114, 114, 116, 122, 126, 129, 129, 131, 133, 134, 140, 144, 145, 148, 152, 174, 200, 211, 217, 224, 235, 241, 244, 246, 253, 257, 263, 270, 275, 282, 282, 284, 284, 284, 300, 305, 322, 331, 337, 357, 377, 382, 383, 385, 386, 386, 390, 390, 394, 396, 397, 398, 401, 402, 405, 407, 407, 407, 411, 427, 437, 440, 450, 460, 462, 469, 470, 472, 476, 477, 479, 479, 481, 485, 487, 490], "q = (0, 1/2, 0)": [80, 82, 84, 85, 92, 102, 103, 104, 107, 108, 109, 113, 116, 119, 120, 123, 125, 125, 129, 135, 140, 141, 142, 150, 155, 158, 161, 171, 175, 178, 184, 185, 202, 209, 219, 228, 230, 235, 240, 240, 244, 250, 251, 256, 256, 261, 266, 268, 272, 275, 278, 282, 296, 309, 311, 317, 319, 331, 335, 359, 368, 369, 369, 373, 376, 377, 378, 384, 384, 385, 390, 391, 393, 393, 394, 397, 400, 400, 401, 418, 419, 420, 423, 425, 435, 439, 449, 451, 453, 459, 462, 466, 467, 469, 474, 476], "q = (1/2, 1/2, 0)": [86, 89, 89, 96, 98, 100, 102, 103, 105, 106, 107, 109, 110, 112, 122, 124, 126, 127, 130, 133, 133, 137, 140, 150, 154, 161, 161, 164, 177, 179, 181, 188, 210, 215, 221, 230, 233, 234, 237, 243, 244, 249, 251, 257, 258, 259, 264, 268, 271, 274, 276, 284, 298, 306, 308, 316, 323, 328, 334, 359, 366, 368, 370, 372, 376, 378, 381, 383, 385, 385, 386, 386, 392, 393, 394, 396, 397, 399, 404, 418, 419, 420, 423, 425, 435, 438, 450, 452, 454, 460, 463, 465, 467, 470, 474, 477], "q = (0, 1/2, 1/2)": [86, 90, 93, 95, 96, 97, 98, 104, 108, 110, 112, 113, 114, 118, 118, 120, 122, 126, 131, 132, 133, 138, 141, 151, 155, 158, 160, 171, 177, 178, 185, 185, 201, 207, 216, 222, 228, 237, 241, 247, 248, 248, 253, 254, 259, 261, 265, 270, 271, 272, 278, 283, 297, 308, 312, 317, 322, 324, 336, 360, 367, 368, 369, 374, 376, 378, 379, 383, 383, 383, 388, 389, 392, 394, 396, 398, 399, 400, 400, 418, 419, 419, 424, 424, 436, 438, 449, 451, 454, 459, 462, 465, 466, 468, 473, 476], "q = (1/2, 1/2, 1/2)": [91, 92, 93, 94, 99, 103, 104, 104, 105, 107, 112, 112, 115, 117, 118, 123, 123, 128, 129, 131, 132, 137, 140, 149, 152, 155, 157, 164, 174, 176, 180, 183, 212, 218, 222, 231, 233, 236, 237, 243, 245, 250, 254, 255, 257, 259, 262, 268, 268, 270, 278, 285, 298, 304, 307, 317, 324, 327, 333, 360, 364, 368, 372, 372, 376, 379, 381, 383, 384, 384, 386, 388, 390, 393, 395, 395, 398, 399, 403, 418, 419, 420, 423, 425, 435, 438, 450, 452, 454, 459, 464, 465, 467, 469, 472, 477]}, "dispersion_cm-1": {"(ζ, 0, 0)": {"ζ = 0": [0, 0, 0, 63, 69, 72, 79, 80, 83, 83, 89, 90, 91, 92, 95, 96, 97, "…", 480, 481, 487, 487, 491], "ζ = 1/4*": [33, 33, 47, 63, 69, 70, 74, 77, 78, 81, 85, 85, 86, 87, 91, 95, "…", 480, 481, 486, 487, 491], "ζ = 1/2": [58, 59, 60, 62, 65, 69, 71, 72, 72, 75, 76, 78, 89, 89, 90, "…", 479, 482, 485, 487, 491]}, "(0, ζ, 0)": {"ζ = 0": [0, 0, 0, 63, 69, 72, 79, 80, 83, 83, 89, 90, 91, 92, 95, 96, 97, "…", 480, 481, 487, 487, 491], "ζ = 1/4*": [64, 70, 82, 85, 87, 89, 91, 94, 95, 96, 97, 101, 104, 106, 107, "…", 470, 473, 475, 479, 483], "ζ = 1/2": [80, 82, 84, 85, 92, 103, 103, 104, 107, 108, 109, 113, 116, 119, 120, "…", 467, 467, 469, 474, 476]}, "(0, 0, ζ)": {"ζ = 0": [0, 0, 0, 63, 69, 72, 79, 80, 83, 83, 89, 90, 91, 92, 95, 96, 97, "…", 480, 481, 487, 487, 491], "ζ = 1/4*": [19, 24, 36, 53, 68, 72, 75, 81, 84, 85, 89, 90, 91, 95, 96, "…", 481, 481, 486, 487, 491], "ζ = 1/2": [36, 38, 45, 48, 68, 71, 72, 76, 83, 87, 88, 89, 90, 91, 95, "…", 478, 481, 481, 486, 486, 491]}}, "density_of_states": {"bin_width_cm-1": 25, "percent_of_modes": [0, 1, 2, 9, 10, 7, 5, 4, 3, 5, 6, 6, 3, 2, 3, 13, 6, 3, 9, 4]}, "mean_frequency_cm-1": 273, "mean_frequency_by_element_cm-1": {"Ge": 192, "Si": 335}, "debye_temperature_of_the_mean_frequency_K": 523, "widest_gap_cm-1": 8, "branch_groups": [{"branches": 59, "range_cm-1": [0, 339], "kinetic_energy_percent": {"Ge": 64, "Si": 36}}, {"branches": 37, "range_cm-1": [347, 491], "kinetic_energy_percent": {"Si": 89, "Ge": 11}}], "zero_point_energy_meV_per_atom": 50.7, "vibrational_free_energy_meV_per_atom": {"50 K": 50, "100 K": 48, "200 K": 36, "298 K": 16, "600 K": -87, "1000 K": -280}, "vibrational_entropy_J_per_K_mol_atoms": {"50 K": 1.8, "100 K": 6.5, "200 K": 16.2, "298 K": 24.1, "600 K": 40.0, "1000 K": 52.4}, "isochoric_heat_capacity_J_per_K_mol_atoms": {"50 K": 4.1, "100 K": 10.0, "200 K": 17.9, "298 K": 21.1, "600 K": 23.9, "1000 K": 24.6}, "isochoric_specific_heat_at_298_K_J_per_g_K": 0.445, "mean_on_site_force_constant_N_per_m": {"Ge": 201, "Si": 212}, "rms_displacement_along_one_axis_at_298_K_Å": {"Ge": 0.081, "Si": 0.08}, "rms_displacement_along_one_axis_at_0_K_Å": {"Ge": 0.04, "Si": 0.048}, "rms_displacement_by_axis_at_298_K_Å": {"Ge": {"a": 0.082, "b": 0.082, "c": 0.079}, "Si": {"a": 0.082, "b": 0.081, "c": 0.078}}}, "ground_state": {"method": "r²SCAN", "program": "dft", "energy_above_hull_meV_per_atom": 9, "magnetic_order": "none"}, "notes_on_the_results": {"notes": ["Those differ slightly, which adds to the error of any difference between the runs, and can by itself fail a check.", "The optical frequencies at Γ are without the shift of the longitudinal modes, which takes none above the highest.", "The zone's boundary is listed only where a wave doubles the cell. The softest mode there has 76% of its kinetic energy on Ge and 24% on Si, and moves the atoms mostly along b.", "The remaining notes are on the crystal's structure and ground state.", "At its size, the gap in r²SCAN is typically 20 to 40% too narrow, by our tests, and can be under half the real one."]}, "run_times": {"this_property": ["r²SCAN single point, 513 runs: from 34 s (32 atoms, 96 k-points) to 5.6 min (64 atoms, 48 k-points) on 16 vCPUs, summing to 12 h.", "r²SCAN DFPT permittivity and Born charges with their ground state (32 atoms, 36 k-points, 144-point k-mesh for the field's response in a reduced basis): 18 min on 16 vCPUs (AMD EPYC).", "r²SCAN DFPT permittivity and Born charges with their ground state (32 atoms, 162 k-points, 384-point k-mesh for the density and further k-points of its own for the field's response): 10 min on 32 vCPUs (Intel Xeon).", "phonopy, phonon spectrum and thermal properties from given force constants (32 atoms): 8 s on 4 vCPUs (AMD EPYC).", "phonopy, phonon density of states from given force constants (32 atoms): 3 s on 4 vCPUs (AMD EPYC).", "phonopy, phonon dispersion from given force constants (32 atoms): 2 s on 4 vCPUs (AMD EPYC).", "Together these used 208 vCPU-hours."]}}